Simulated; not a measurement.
{"material": "amorphous SiO₂/largely crystalline HfO₂ with an oxide layer of 75% Zr and 25% Ti", "family": "dipole layers between amorphous silica and largely crystalline hafnia", "design": {"dopant": "Zr", "codopant": "Ti", "share": 25}, "added_cations_1e14_per_cm2": {"Ti": 1.81, "Zr": 5.44}, "method": "Learned potentials made this structure. NEP89 quenched the two films, and PET-MAD relaxed them, and then, with every mass set to 25 u, melted the middle of the stack at 5000 K, held it at 3200 K for 4.5 ps, cooled it to 1400 K in 9 ps and then to 100 K, and relaxed it. r²SCAN at 500 eV (PAW, Γ point, dipole correction) then relaxed it for up to 12 steps, towards 0.12 eV/Å. Atoms tagged 0 stayed where the potentials put them, and those tagged 2 moved as one body. The undoped stacks' and crystalline oxides' values were calculated beforehand in the DFT code, with the same PAW files. A threshold shift is the vacuum step of a blank, which is the same stack with a layer of HfO₂, less this stack's.", "check_against_measurements": "This method missed its check: for six elements, differences between mean shifts were 0.32 V off, where 0.25 was allowed and predicting no change gives 0.44. That supports a large change's direction, and not its size. The other quantities are unchecked. Measured with Ti alone, in other stacks: about +0.25 V for 1 nm of its oxide (Maeng et al., Applied Physics Letters 96, 082905, 2010). No measured shift was compared for Zr.", "limits": "There is no silicon channel, gate metal or fixed charge, and the layer was put at the interface by hand. The potentials have no explicit long-range electrostatics. PET-MAD's energies favour large dipoles more than r²SCAN's do, so it probably exaggerates differences between layers. The slab's free faces can set its gap. The melt's height is fixed by an assumed volume for each oxide, which the added thickness mostly repeats.", "note": "This is one small glass. Its step scatters from glass to glass by 0.6 to 1.2 V, depending on the layer, so only the mean of many is a prediction. A state's shares are as the DFT code divides it among the atoms, and another division would give other shares.", "zero_of_the_shifts": "The blank only adds HfO₂ to HfO₂, which should shift nothing, yet its vacuum step lies 0.26 ± 0.05 V from that of the stack with no layer, for an unknown cause. So the zero of these shifts is unsure by about that much, and those from the blank were mostly more negative than the measured ones. This layer's mean shift is negative from the blank and positive from the stack with no layer, so the calculation doesn't show which way it moves a threshold.", "threshold_shift_of_all_cells_V": {"mean": -0.047, "standard_error": 0.061, "cells": 127, "mean_from_the_stack_with_no_layer": 0.218}, "r2SCAN": {"vacuum_step_hafnia_less_silica_eV": -1.134, "slab_gap_eV": 3.609, "highest_filled_state_shares": {"Si": 0.0, "O": 0.95, "Hf": 0.04, "Zr": 0.0, "Ti": 0.0}, "lowest_empty_state_shares": {"Si": 0.0, "O": 0.22, "Hf": 0.04, "Zr": 0.03, "Ti": 0.71}, "threshold_shift_V": -0.718, "largest_force_left_eV_per_angstrom": 0.12, "dopants": {"Ti": {"effective_coordination_number": 4.74, "oxygen_bond_angstrom": 1.901, "share_of_its_oxygens_on_Si": 0.1, "share_of_its_oxygens_on_Hf": 0.9}, "Zr": {"effective_coordination_number": 5.1, "oxygen_bond_angstrom": 2.083, "share_of_its_oxygens_on_Si": 0.36, "share_of_its_oxygens_on_Hf": 0.64}}, "Si_O_Si_bridges": 42, "oxygens_on_one_Si": 12, "O_O_bonds": 0}, "structure_from_the_learned_potentials": {"cell_angstrom": [10.5, 10.5, 29.0], "elements": "Si Si Si O O O O O Si O O O O O O O O O Si O Si O O O Si O O O O O Si O Si O O Si Si O Si Si Si O O O Si O O O Si O O Si O Si Si O O O O O O O O Si O O O Si Si O Si Si Hf O O Hf Hf O Hf O O O O O O Hf O Hf O Hf Hf O O Hf Hf O O O O Hf O O Hf O O O O Hf Hf Hf O Hf O O O O O Hf O O O O O Hf O Hf Hf O Hf O O O Hf O Hf O O O O O Hf O O O O O O Zr O O O O Ti Zr Zr O O Zr O O Ti O O O Zr Zr O O", "tags": "101000110010010110110100101010110101100011110110011011010001100101011000122122212221121222221212122211121121112211112121112121221111222221211121111111111111111111111111", "positions_angstrom": [[4.725, 8.419, 11.225], [5.356, 6.507, 5.831], [5.455, 1.778, 9.176], [4.18, 5.397, 5.67], [1.628, 4.806, 5.598], [1.114, 8.47, 7.765], [4.715, 2.882, 10.082], [5.965, 4.813, 11.595], [8.049, 5.33, 6.043], [6.78, 2.412, 8.496], [1.682, 2.368, 13.918], [6.089, 2.103, 5.979], [2.906, 4.525, 7.894], [4.845, 1.198, 12.556], [0.042, 10.028, 5.966], [7.762, 3.077, 11.739], [4.624, 7.244, 12.366], [6.75, 5.894, 5.238], [2.834, 5.626, 9.063], [5.819, 9.306, 12.052], [1.043, 8.726, 6.173], [5.385, 7.99, 9.814], [2.514, 9.02, 5.614], [9.442, 9.755, 8.299], [0.436, 1.665, 9.632], [4.476, 9.098, 7.517], [3.344, 9.212, 10.896], [7.927, 3.803, 6.551], [1.565, 9.606, 12.714], [8.487, 1.21, 6.748], [6.849, 4.016, 12.73], [1.612, 0.769, 10.386], [0.017, 8.71, 8.923], [0.798, 3.208, 9.981], [3.513, 2.834, 5.957], [1.352, 8.448, 13.878], [8.708, 1.782, 11.886], [0.571, 7.324, 5.512], [4.574, 1.642, 6.33], [4.758, 7.742, 8.351], [4.612, 4.201, 10.967], [9.543, 1.42, 10.504], [5.863, 0.584, 10.179], [5.77, 3.384, 13.723], [0.358, 5.767, 5.952], [10.409, 5.144, 11.881], [0.734, 8.938, 10.331], [5.62, 6.753, 7.414], [9.351, 6.058, 8.477], [1.451, 5.674, 9.891], [9.313, 4.889, 9.584], [4.083, 9.208, 5.936], [4.037, 5.391, 10.093], [0.242, 4.687, 10.368], [9.804, 0.37, 7.17], [9.586, 7.431, 9.252], [4.896, 7.964, 5.212], [0.142, 5.61, 7.572], [4.504, 1.344, 7.935], [7.613, 0.61, 12.195], [3.516, 4.064, 12.177], [0.369, 1.413, 7.875], [4.37, 0.25, 5.513], [0.185, 2.802, 14.26], [9.456, 5.36, 5.216], [4.701, 6.416, 14.907], [3.315, 7.041, 8.518], [1.839, 9.806, 11.122], [6.032, 0.422, 11.805], [8.207, 6.273, 7.363], [3.06, 4.377, 6.271], [7.349, 2.369, 6.96], [4.744, 5.114, 19.611], [9.963, 5.17, 23.732], [6.467, 7.977, 23.787], [6.593, 7.581, 18.149], [1.217, 9.128, 23.356], [9.965, 10.42, 23.733], [8.214, 3.878, 23.361], [5.05, 6.296, 17.932], [1.215, 7.658, 21.966], [1.214, 5.134, 21.774], [2.964, 5.17, 23.728], [4.897, 9.509, 14.657], [6.875, 8.067, 16.2], [2.965, 1.294, 22.258], [0.001, 4.445, 14.516], [8.217, 9.127, 23.361], [6.462, 2.728, 23.788], [6.464, 1.291, 22.263], [1.215, 3.878, 23.356], [8.213, 2.407, 21.974], [4.535, 9.366, 17.411], [2.966, 6.544, 22.258], [8.128, 5.057, 19.655], [4.724, 10.384, 21.775], [8.621, 3.558, 18.296], [2.966, 7.98, 23.783], [4.72, 5.134, 21.776], [4.716, 3.878, 23.358], [2.965, 1.116, 20.136], [9.961, 6.128, 20.142], [1.314, 10.351, 19.54], [8.216, 7.657, 21.972], [9.957, 0.57, 20.087], [4.028, 1.573, 15.516], [8.214, 5.131, 21.778], [3.511, 5.792, 13.356], [8.689, 8.684, 15.273], [1.406, 5.079, 19.733], [4.718, 7.658, 21.97], [9.963, 1.292, 22.26], [0.755, 8.603, 18.36], [8.106, 0.833, 18.006], [7.397, 10.424, 15.197], [4.811, 1.273, 18.175], [8.214, 10.382, 21.778], [2.986, 2.434, 18.328], [6.464, 5.168, 23.735], [8.592, 8.549, 18.704], [3.339, 4.36, 14.735], [0.78, 3.183, 19.092], [1.214, 10.383, 21.774], [8.133, 10.234, 19.684], [9.968, 7.98, 23.784], [3.78, 5.171, 16.521], [4.719, 9.128, 23.358], [1.213, 2.407, 21.966], [0.042, 3.694, 17.364], [2.633, 6.699, 16.983], [6.49, 6.383, 20.12], [6.562, 1.11, 20.091], [6.466, 6.542, 22.262], [4.716, 2.409, 21.968], [9.964, 6.543, 22.259], [6.466, 10.418, 23.736], [2.966, 10.421, 23.726], [1.829, 0.775, 17.876], [2.963, 2.73, 23.782], [2.983, 6.292, 20.11], [4.604, 10.229, 19.525], [2.157, 3.8, 17.018], [9.966, 2.73, 23.785], [6.427, 3.886, 19.762], [1.974, 6.978, 13.434], [9.721, 10.222, 16.058], [6.27, 9.096, 19.495], [9.622, 5.929, 13.495], [10.263, 8.013, 13.891], [3.107, 3.832, 19.808], [6.747, 2.047, 16.373], [7.89, 5.03, 13.448], [8.536, 1.042, 16.173], [6.641, 2.412, 18.35], [5.856, 7.934, 14.169], [9.68, 7.311, 16.342], [0.355, 5.559, 17.955], [5.395, 0.312, 16.073], [9.678, 2.076, 13.167], [4.67, 3.804, 17.811], [9.886, 7.294, 18.09], [7.803, 7.674, 13.743], [2.971, 9.111, 19.414], [1.924, 8.926, 15.306], [2.569, 8.617, 17.197], [3.801, 2.483, 13.798], [8.087, 6.217, 18.073], [9.982, 2.384, 15.761]]}, "structure_after_r2SCAN": {"cell_angstrom": [10.5, 10.5, 29.0], "elements": "Si Si Si O O O O O Si O O O O O O O O O Si O Si O O O Si O O O O O Si O Si O O Si Si O Si Si Si O O O Si O O O Si O O Si O Si Si O O O O O O O O Si O O O Si Si O Si Si Hf O O Hf Hf O Hf O O O O O O Hf O Hf O Hf Hf O O Hf Hf O O O O Hf O O Hf O O O O Hf Hf Hf O Hf O O O O O Hf O O O O O Hf O Hf Hf O Hf O O O Hf O Hf O O O O O Hf O O O O O O Zr O O O O Ti Zr Zr O O Zr O O Ti O O O Zr Zr O O", "tags": "101000110010010110110100101010110101100011110110011011010001100101011000122122212221121222221212122211121121112211112121112121221111222221211121111111111111111111111111", "positions_angstrom": [[4.787, 8.384, 11.162], [5.356, 6.507, 5.831], [5.488, 1.72, 9.162], [4.18, 5.397, 5.67], [1.628, 4.806, 5.598], [1.114, 8.47, 7.765], [4.798, 2.807, 10.108], [6.065, 4.783, 11.601], [8.049, 5.33, 6.043], [6.78, 2.412, 8.496], [1.833, 2.206, 13.681], [6.089, 2.103, 5.979], [2.906, 4.525, 7.894], [4.997, 1.079, 12.52], [0.042, 10.028, 5.966], [7.8, 2.989, 11.667], [4.647, 7.187, 12.253], [6.75, 5.894, 5.238], [2.889, 5.61, 9.073], [5.94, 9.208, 11.972], [1.043, 8.726, 6.173], [5.466, 7.95, 9.768], [2.514, 9.02, 5.614], [9.442, 9.755, 8.299], [0.5, 1.663, 9.579], [4.476, 9.098, 7.517], [3.446, 9.222, 10.777], [7.927, 3.803, 6.551], [1.73, 9.595, 12.62], [8.487, 1.21, 6.748], [6.951, 3.933, 12.713], [1.694, 0.768, 10.306], [0.017, 8.71, 8.923], [0.842, 3.2, 9.943], [3.513, 2.834, 5.957], [1.469, 8.375, 13.694], [8.776, 1.715, 11.77], [0.571, 7.324, 5.512], [4.574, 1.642, 6.33], [4.758, 7.742, 8.351], [4.735, 4.171, 10.911], [9.596, 1.38, 10.394], [5.931, 0.494, 10.106], [5.851, 3.295, 13.683], [0.358, 5.767, 5.952], [10.496, 5.021, 11.927], [0.782, 8.94, 10.304], [5.62, 6.753, 7.414], [9.351, 6.058, 8.477], [1.529, 5.653, 9.937], [9.365, 4.908, 9.608], [4.083, 9.208, 5.936], [4.172, 5.344, 10.002], [0.297, 4.67, 10.383], [9.804, 0.37, 7.17], [9.591, 7.433, 9.245], [4.896, 7.964, 5.212], [0.142, 5.61, 7.572], [4.504, 1.344, 7.935], [7.732, 0.509, 12.088], [3.603, 3.995, 12.067], [0.369, 1.413, 7.875], [4.37, 0.25, 5.513], [0.35, 2.631, 14.078], [9.456, 5.36, 5.216], [4.932, 6.18, 14.677], [3.315, 7.041, 8.518], [1.935, 9.804, 11.025], [6.156, 0.316, 11.721], [8.207, 6.273, 7.363], [3.06, 4.377, 6.271], [7.349, 2.369, 6.96], [5.107, 4.738, 19.333], [10.355, 4.772, 23.435], [6.859, 7.578, 23.49], [6.944, 7.248, 17.908], [1.609, 8.73, 23.059], [10.357, 10.022, 23.436], [8.606, 3.479, 23.064], [5.399, 5.982, 17.688], [1.607, 7.26, 21.669], [1.606, 4.735, 21.477], [3.356, 4.772, 23.43], [5.026, 9.266, 14.542], [7.095, 7.747, 15.946], [3.357, 0.896, 21.96], [0.179, 4.227, 14.537], [8.609, 8.729, 23.064], [6.854, 2.329, 23.491], [6.856, 0.893, 21.966], [1.606, 3.48, 23.059], [8.605, 2.008, 21.677], [4.865, 9.128, 17.189], [3.358, 6.146, 21.961], [8.527, 4.741, 19.369], [5.115, 9.985, 21.478], [8.971, 3.278, 17.985], [3.358, 7.582, 23.486], [5.112, 4.736, 21.479], [5.107, 3.479, 23.061], [3.332, 0.753, 19.834], [10.346, 5.745, 19.867], [1.674, 9.994, 19.264], [8.608, 7.259, 21.675], [10.322, 0.202, 19.784], [4.189, 1.464, 15.437], [8.606, 4.732, 21.48], [3.572, 5.701, 13.226], [8.874, 8.466, 15.056], [1.779, 4.718, 19.424], [5.11, 7.26, 21.672], [10.355, 0.893, 21.963], [1.065, 8.28, 18.034], [8.422, 0.559, 17.726], [7.583, 10.149, 14.963], [5.195, 0.968, 17.928], [8.606, 9.983, 21.481], [3.355, 2.091, 17.989], [6.856, 4.77, 23.438], [8.929, 8.293, 18.211], [3.384, 4.244, 14.557], [1.099, 2.863, 18.762], [1.605, 9.985, 21.477], [8.493, 9.896, 19.364], [10.36, 7.581, 23.487], [4.099, 4.943, 16.3], [5.111, 8.73, 23.061], [1.605, 2.009, 21.67], [0.358, 3.434, 17.039], [2.976, 6.479, 16.717], [6.889, 6.039, 19.824], [6.949, 0.766, 19.809], [6.858, 6.143, 21.964], [5.108, 2.01, 21.671], [10.356, 6.144, 21.962], [6.858, 10.02, 23.44], [3.358, 10.022, 23.429], [2.273, 0.343, 17.57], [3.355, 2.332, 23.485], [3.367, 5.907, 19.811], [4.948, 9.874, 19.243], [2.512, 3.571, 16.835], [10.357, 2.331, 23.488], [6.824, 3.554, 19.517], [2.036, 6.885, 13.258], [9.948, 9.95, 15.796], [6.644, 8.759, 19.242], [9.745, 5.819, 13.579], [10.376, 8.013, 13.632], [3.472, 3.446, 19.518], [7.045, 1.795, 16.1], [8.045, 4.83, 13.494], [8.772, 0.789, 15.9], [6.986, 2.122, 18.112], [6.048, 7.728, 13.998], [9.916, 6.868, 15.851], [0.688, 5.295, 17.639], [5.606, 0.145, 15.843], [9.788, 1.985, 13.014], [5.047, 3.496, 17.546], [10.217, 6.961, 17.632], [7.996, 7.45, 13.511], [3.311, 8.741, 19.157], [2.095, 8.761, 15.119], [2.895, 8.416, 16.924], [3.915, 2.378, 13.69], [8.477, 5.923, 17.784], [10.271, 2.052, 15.552]]}, "run_times": ["melt and quench of 2 cells with the learned potential PET-MAD, 64 runs (168 atoms): 2,771 to 4,837 s each on 4 vCPUs (AMD EPYC, Intel Xeon).", "r²SCAN relaxation, 128 runs (168 atoms): 106 to 725 s each on 16 vCPUs (AMD EPYC, Intel Xeon).", "HSE06 single point, 4 runs (168 atoms): 511 to 561 s each on 16 vCPUs (AMD EPYC)."]}